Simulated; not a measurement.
{"formula": "Sc4InSnN2", "space_group": "P-6m2", "property": "Bader charges", "method": {"name": "r²SCAN, with Bader's analysis of the density", "program": "our DFT code", "known_error": "In our tests on over 100 crystals, our DFT code's and VASP's mean charges of an element differed by 0.01 e in the median, and by about 0.3 e at most, in perchlorates, where our DFT code's match a calculation with all the electrons."}, "notes": ["A Bader charge is not an oxidation state: in a salt it's usually smaller, and in an alloy it also counts how the atoms share the space.", "Our own script averages the atoms' charges, and gives any maximum of the density on a bond between two like atoms of a non-metal or metalloid to those atoms.", "Electrons between the atoms, as in an electride, count as an atom's unless the density has a maximum there.", "The values leave out spin–orbit coupling."], "values": {"mean_charges_e": {"Sc": 1.59, "In": -1.16, "Sn": -1.13, "N": -2.04}, "mean_basin_volumes_Å3": {"Sc": 10.9, "In": 31.5, "Sn": 30.7, "N": 15.2}}, "structure": {"cell": {"a": 3.281, "c": 14.617}, "sites": [["Sc", "2g", 0, 0, 0.3338], ["Sc", "2h", "1/3", "2/3", 0.1708], ["In", "1a", 0, 0, 0], ["Sn", "1d", "1/3", "2/3", 0.5], ["N", "2i", "2/3", "1/3", 0.2531]], "relaxed_in": "r²SCAN", "starting_structure": "a calculated one from the Open Quantum Materials Database"}, "ground_state": {"method": "r²SCAN", "program": "our DFT code", "energy_above_hull_meV_per_atom": 40, "magnetic_order": "none"}, "run_times": {"this_property": ["Our DFT code, r²SCAN single point with Bader charges (8 atoms, 900 k-points): 28 s on 4 vCPUs (AMD EPYC)."]}}